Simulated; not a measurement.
{"formula": "Sc2Ni2Ga", "space_group": "Cmmm", "property": "Bader charges", "method": {"name": "r²SCAN, with Bader's analysis of the density", "program": "our DFT code", "known_error": "In our tests on over 100 crystals, our DFT code's and VASP's mean charges of an element differed by 0.01 e in the median, and by about 0.3 e at most, in perchlorates, where our DFT code's match a calculation with all the electrons."}, "notes": ["A Bader charge is not an oxidation state: in a salt it's usually smaller, and in an alloy it also counts how the atoms share the space.", "Our own script averages the atoms' charges, and gives any maximum of the density on a bond between two like atoms of a non-metal or metalloid to those atoms.", "Electrons between the atoms, as in an electride, count as an atom's unless the density has a maximum there."], "caution": "The crystal's structure or ground state is in some doubt; see the notes after the results.", "values": {"mean_charges_e": {"Sc": 1.52, "Ni": -1.05, "Ga": -0.93}, "mean_basin_volumes_Å3": {"Sc": 11.2, "Ni": 17.2, "Ga": 23.5}}, "structure": {"cell": {"a": 3.678, "b": 13.072, "c": 3.334}, "sites": [["Sc", "4i", 0, 0.1305, 0], ["Ni", "4j", 0, 0.3073, 0.5], ["Ga", "2c", 0.5, 0, 0.5]], "relaxed_in": "r²SCAN", "starting_structure": "a calculated one from the Alexandria database"}, "ground_state": {"method": "r²SCAN", "program": "our DFT code", "energy_above_hull_meV_per_atom": 51, "magnetic_order": "none"}, "notes_on_the_results": {"notes": ["The remaining notes are on the crystal's structure and ground state.", "The crystal lies 51 meV per atom above another structure of this formula, one built by analogy with a form of Y₂Ni₂Ga, in space group Immm."]}, "run_times": {"this_property": ["Our DFT code, r²SCAN single point with Bader charges (5 atoms, 1,188 k-points): 32 s on 4 vCPUs (Intel Xeon)."]}}